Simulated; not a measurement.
{"formula": "BaSr2MnS4", "space_group": "Cmcm", "property": "infrared spectrum", "method": {"name": "r²SCAN+rVV10, from the harmonic vibrations at Γ and the Born charges, with those charges from Berry phases, and with the electronic permittivity in HSE06", "program": "dft", "known_error": "In our tests of r²SCAN on 200 measured infrared and Raman lines of 41 crystals, half of the frequencies were within 1.6% and nine in ten within 7%, soft ones worst, but no intensity was compared with a measurement; none of those tests was on a magnet."}, "notes": ["By symmetry, the optical modes are 7Ag + 5B1g + 2B2g + 7B3g, seen in Raman spectra alone; 8B1u + 8B2u + 5B3u, seen in infrared spectra alone; and 3Au, seen in neither.", "Only a few kinds of bond are examined in naming a mode's motion, so it may also stretch others.", "The magnetic order has less symmetry than the atoms, and the modes are averaged over its domains, so any splitting that it causes is left out.", "The lines are at their harmonic, transverse frequencies, and a negative one is imaginary. Stability away from Γ wasn't calculated. Intensities are areas, averaged over directions and for a mole of the formula as it's written. A relative one has the largest as 100, and is null where symmetry forbids the line. Brackets give the direction of the field that is absorbed. Only the main shares of the kinetic energy are given.", "The remaining notes are on the crystal's structure and ground state.", "Without a U, the gap in r²SCAN+rVV10 of a compound with moments on an open d shell can be several times too narrow.", "r²SCAN+rVV10 can choose the wrong magnetic order, or give one to a crystal that really has none."], "caution": "Some of these results are doubtful; see the notes after them.", "structure": {"cell": {"a": 4.191, "b": 14.064, "c": 14.505}, "sites": [["Ba", "4c", 0, 0.1114, 0.25], ["Sr", "8f", 0, 0.3685, 0.0507], ["Mn", "4c", 0, 0.8414, 0.25], ["S", "4a", 0, 0, 0], ["S", "4c", 0, 0.4329, 0.25], ["S", "8f", 0, 0.2675, 0.6258]], "relaxed_in": "r²SCAN+rVV10", "starting_structure": "a calculated one from the Alexandria database"}, "values": {"infrared_active_lines": 21, "strongest_line_cm-1": null, "as_calculated_for_the_unstable_structure": {"strongest_line_cm-1": 244, "its_intensity_km_per_mol": 430, "total_intensity_km_per_mol": 2587, "highest_polar_longitudinal_frequency_cm-1": 356, "lines": [{"frequency_cm-1": -52, "symmetry": "B1u (∥ c)", "relative_intensity": 21, "raman_active": false, "kinetic_energy": "S 58%, Ba 33%"}, {"frequency_cm-1": 53, "symmetry": "B1g", "relative_intensity": null, "raman_active": true, "kinetic_energy": "Ba 68%, S 15%"}, {"frequency_cm-1": 58, "symmetry": "Ag", "relative_intensity": null, "raman_active": true, "kinetic_energy": "Ba 64%, Mn 18%, S 16%"}, {"frequency_cm-1": 59, "symmetry": "B3g", "relative_intensity": null, "raman_active": true, "kinetic_energy": "Ba 95%"}, {"frequency_cm-1": 60, "symmetry": "B2u (∥ b)", "relative_intensity": 7, "raman_active": false, "kinetic_energy": "S 71%, Sr 18%"}, {"frequency_cm-1": 61, "symmetry": "Au", "relative_intensity": null, "raman_active": false, "kinetic_energy": "Sr 76%, S 24%"}, {"frequency_cm-1": 68, "symmetry": "B1u (∥ c)", "relative_intensity": 7, "raman_active": false, "kinetic_energy": "Sr 70%, S 26%"}, {"frequency_cm-1": 78, "symmetry": "B3u (∥ a)", "relative_intensity": 2, "raman_active": false, "kinetic_energy": "Ba 64%, Sr 31%"}, {"frequency_cm-1": 92, "symmetry": "B2u (∥ b)", "relative_intensity": 0, "raman_active": false, "kinetic_energy": "Sr 47%, Ba 34%"}, {"frequency_cm-1": 97, "symmetry": "B1g", "relative_intensity": null, "raman_active": true, "kinetic_energy": "Mn 32%, Ba 29%, Sr 24%"}, {"frequency_cm-1": 105, "symmetry": "B1u (∥ c)", "relative_intensity": 4, "raman_active": false, "kinetic_energy": "S 37%, Ba 34%, Mn 16%"}, {"frequency_cm-1": 111, "symmetry": "B3u (∥ a)", "relative_intensity": 5, "raman_active": false, "kinetic_energy": "Mn 59%, S 23%"}, {"frequency_cm-1": 111, "symmetry": "B2g", "relative_intensity": null, "raman_active": true, "kinetic_energy": "Sr 84%, S 16%"}, {"frequency_cm-1": 111, "symmetry": "B3g", "relative_intensity": null, "raman_active": true, "kinetic_energy": "Sr 81%"}, {"frequency_cm-1": 116, "symmetry": "Ag", "relative_intensity": null, "raman_active": true, "kinetic_energy": "Sr 50%, Mn 19%, Ba 19%"}, {"frequency_cm-1": 122, "symmetry": "B1g", "relative_intensity": null, "raman_active": true, "kinetic_energy": "Sr 60%, Mn 27%"}, {"frequency_cm-1": 129, "symmetry": "B2u (∥ b)", "relative_intensity": 7, "raman_active": false, "kinetic_energy": "S 43%, Mn 21%, Ba 19%"}, {"frequency_cm-1": 133, "symmetry": "B3g", "relative_intensity": null, "raman_active": true, "kinetic_energy": "Mn 57%, Sr 23%, S 20%"}, {"frequency_cm-1": 144, "symmetry": "Ag", "relative_intensity": null, "raman_active": true, "kinetic_energy": "Sr 50%, S 23%, Mn 16%"}, {"frequency_cm-1": 146, "symmetry": "B2u (∥ b)", "relative_intensity": 41, "raman_active": false, "kinetic_energy": "Sr 54%, S 25%"}, {"frequency_cm-1": 156, "symmetry": "Ag", "relative_intensity": null, "raman_active": true, "kinetic_energy": "Sr 82%"}, {"frequency_cm-1": 157, "symmetry": "B3g", "relative_intensity": null, "raman_active": true, "kinetic_energy": "Sr 57%, S 34%"}, {"frequency_cm-1": 161, "symmetry": "Au", "relative_intensity": null, "raman_active": false, "kinetic_energy": "S 90%"}, {"frequency_cm-1": 166, "symmetry": "B2g", "relative_intensity": null, "raman_active": true, "kinetic_energy": "S 84%, Sr 16%"}, {"frequency_cm-1": 168, "symmetry": "B3u (∥ a)", "relative_intensity": 73, "raman_active": false, "kinetic_energy": "S 87%"}, {"frequency_cm-1": 168, "symmetry": "B1u (∥ c)", "relative_intensity": 1, "raman_active": false, "kinetic_energy": "Mn 36%, Sr 35%, S 28%"}, {"frequency_cm-1": 172, "symmetry": "B1g", "relative_intensity": null, "raman_active": true, "kinetic_energy": "S 83%"}, {"frequency_cm-1": 177, "symmetry": "B1u (∥ c)", "relative_intensity": 45, "raman_active": false, "kinetic_energy": "S 74%, Sr 20%"}, {"frequency_cm-1": 191, "symmetry": "B3g", "relative_intensity": null, "raman_active": true, "kinetic_energy": "S 68%, Sr 26%"}, {"frequency_cm-1": 209, "symmetry": "B1u (∥ c)", "relative_intensity": 49, "raman_active": false, "kinetic_energy": "S 89%"}, {"frequency_cm-1": 225, "symmetry": "Ag", "relative_intensity": null, "raman_active": true, "kinetic_energy": "S 82%"}, {"frequency_cm-1": 228, "symmetry": "B2u (∥ b)", "relative_intensity": 63, "raman_active": false, "kinetic_energy": "S 62%, Mn 30%"}, {"frequency_cm-1": 231, "symmetry": "B3g", "relative_intensity": null, "raman_active": true, "kinetic_energy": "S 86%"}, {"frequency_cm-1": 234, "symmetry": "B2u (∥ b)", "relative_intensity": 2, "raman_active": false, "kinetic_energy": "S 91%"}, {"frequency_cm-1": 235, "symmetry": "Ag", "relative_intensity": null, "raman_active": true, "kinetic_energy": "S 73%, Mn 22%"}, {"frequency_cm-1": 244, "symmetry": "B3u (∥ a)", "relative_intensity": 100, "raman_active": false, "kinetic_energy": "S 85%"}, {"frequency_cm-1": 245, "symmetry": "Au", "relative_intensity": null, "raman_active": false, "kinetic_energy": "S 86%"}, {"frequency_cm-1": 256, "symmetry": "B1g", "relative_intensity": null, "raman_active": true, "kinetic_energy": "S 73%, Mn 27%", "motion": "stretches Mn–S"}, {"frequency_cm-1": 257, "symmetry": "B3u (∥ a)", "relative_intensity": 37, "raman_active": false, "kinetic_energy": "S 74%, Mn 25%", "motion": "stretches Mn–S"}, {"frequency_cm-1": 259, "symmetry": "B2u (∥ b)", "relative_intensity": 54, "raman_active": false, "kinetic_energy": "S 90%"}, {"frequency_cm-1": 261, "symmetry": "B1u (∥ c)", "relative_intensity": 0, "raman_active": false, "kinetic_energy": "S 89%"}, {"frequency_cm-1": 314, "symmetry": "B1u (∥ c)", "relative_intensity": 64, "raman_active": false, "kinetic_energy": "S 74%, Mn 25%", "motion": "stretches Mn–S"}, {"frequency_cm-1": 335, "symmetry": "Ag", "relative_intensity": null, "raman_active": true, "kinetic_energy": "S 83%, Mn 17%", "motion": "stretches Mn–S"}, {"frequency_cm-1": 338, "symmetry": "B3g", "relative_intensity": null, "raman_active": true, "kinetic_energy": "S 74%, Mn 25%", "motion": "stretches Mn–S"}, {"frequency_cm-1": 344, "symmetry": "B2u (∥ b)", "relative_intensity": 18, "raman_active": false, "kinetic_energy": "S 82%", "motion": "stretches Mn–S"}]}}, "ground_state": {"method": "r²SCAN+rVV10", "program": "dft", "energy_above_hull_meV_per_atom": 41, "magnetic_order": "antiferromagnetic"}, "notes_on_the_results": {"notes": ["Those differ slightly, which adds to the error of any difference between the runs, and can by itself fail a check.", "The field's k-mesh was a little too coarse. So HSE06's response is corrected by half of the change that PBEsol+U shows from that mesh to a converged one, since HSE06's electronic permittivity changed by about that share in our tests. Uncorrected, the mean electronic permittivity is 4.45. In our tests HSE06's electronic permittivity was 5% below the measured one in MnO, and 7 to 25% below PBEsol+U's in four oxides.", "No line or strength counts as a value, since the structure is unstable.", "The Born charges, as means over directions and each element's atoms, are 2.67 for Ba, 2.35 for Sr, 1.68 for Mn and −2.26 for S. A line's dipole needn't follow from the mean Born charges, since their principal values run from −2.86 to −1.72 for S.", "An imaginary frequency means that in r²SCAN+rVV10 the crystal would distort along that vibration. Moving the atoms along the vibration at 52i cm⁻¹ would lower the space group to Cmc2_1."]}, "run_times": {"this_property": ["r²SCAN+rVV10 finite-difference Γ-point phonons with their ground state (32 atoms, 18 k-points, spin-polarised): 8.8 min on 16 vCPUs (AMD EPYC).", "r²SCAN+rVV10 single point with Berry-phase polarisation, 28 runs (32 atoms, 32 k-points, spin-polarised): 18 s to 1.9 min each on 16 vCPUs, summing to 26 min.", "HSE06 single point (32 atoms, 6 k-points, spin-polarised): 40 s on 16 vCPUs (AMD EPYC).", "HSE06 DFPT permittivity and Born charges with their ground state (32 atoms, 6 k-points, spin-polarised): 56 min on 32 vCPUs (AMD EPYC).", "PBEsol+U single point (32 atoms, 12 k-points, spin-polarised): 27 s on 4 vCPUs (AMD EPYC).", "PBEsol+U single point (32 atoms, 48 k-points, spin-polarised): 22 s on 16 vCPUs (AMD EPYC).", "PBEsol+U single point with band energies, 3 runs (32 atoms, 48 k-points, spin-polarised): from 46 s (bands at 10 k-points) to 2.2 min (bands at 49 k-points) on 16 vCPUs, summing to 3.8 min.", "PBEsol+U DFPT permittivity and Born charges with their ground state (32 atoms, 6 k-points, spin-polarised): 5.0 min on 16 vCPUs (Intel Xeon).", "PBEsol+U DFPT permittivity and Born charges with their ground state (32 atoms, 18 k-points, further k-points of its own for the field's response, spin-polarised): 2.9 min on 16 vCPUs (AMD EPYC).", "Together these used 43 vCPU-hours."]}}